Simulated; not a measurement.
{"formula": "La2YMg3", "space_group": "P4/mmm", "property": "optical response and colour of a metal", "method": {"name": "r²SCAN", "program": "dft", "known_error": "In our tests on 21 metals, its reflectance near 633 nm missed the measured one by 4 percentage points in the median, but by 19 to 28 in copper, TiN and AuAl₂, and in an earlier test by 38 in VN."}, "notes": ["The spectrum is that of independent particles, without local fields or spin–orbit coupling. The free electrons' damping isn't calculated, but taken as 0.1 eV. The transitions between bands are smeared by 0.1 eV, and their lifetimes, which would smooth peaks and dips, are left out.", "A reflectance is a flat surface's at normal incidence, and the colour is that of its mirror reflection in daylight. They and ε are means over polarisations. The film is free-standing and has that mean ε, and the sunlight is AM1.5G. The sphere is far smaller than the wavelength, and a value for a range is a mean over photon energy. The dip is the lowest clear local minimum from 390 to 750 nm, and its place is only rough.", "r²SCAN misplaces the f levels of La, so the transitions from or to them are unreliable.", "The lowest plasmon is taken as the first energy at which ε₁ rises through zero with an ε₂ under 2, or under 5 if that zero is sharp. The strongest peak of energy loss can lie far higher. Over 8 eV ε₁ often grazes zero, so the plasmon can be many eV wide, and another zero could have counted. Its energy hasn't been tested against measurement."], "structure": {"cell": {"a": 3.904, "c": 11.855}, "sites": [["La", "2g", 0, 0, 0.3277], ["Y", "1a", 0, 0, 0], ["Mg", "1d", 0.5, 0.5, 0.5], ["Mg", "2h", 0.5, 0.5, 0.1531]], "relaxed_in": "r²SCAN", "starting_structure": "a calculated one from the Alexandria database"}, "values": {"unscreened_plasma_energy_of_free_electrons_eV": 2.81, "polarisation_of_plasmon_and_onset": "none, as they are those of the mean ε", "lowest_plasmon_eV": 10.64, "interband_onset_eV": null, "reflectance_percent": {"450 nm": 58, "550 nm": 57, "633 nm": 63, "650 nm": 63}, "permittivity_at_633_nm": {"ε1": -8.4, "ε2": 18}, "dip_in_reflectance": {"wavelength_nm": 510, "reflectance_percent": 53}, "interband_ε2": {"0.5 eV": 43, "0.75 eV": 33, "1 eV": 35, "1.25 eV": 34, "1.5 eV": 28, "2 eV": 17, "3 eV": 9.7, "5 eV": 4.6}, "plasmonic_quality_−ε1/ε2_at_633_nm": 0.47, "colour_CIELAB": {"L*": 81, "a*": 6, "b*": 0, "C*": 6}, "sunlight_absorbed_by_an_opaque_piece_percent": 39, "daylight_through_a_10_nm_film_percent": 30, "width_of_hyperbolic_range_eV": 0.0, "absorption_of_a_small_sphere_in_water_um2_per_um3": {"400 to 700 nm": 20, "700 to 1350 nm": 4.7}, "mean_interband_ε2_from_800_to_2500_nm": 34}, "ground_state": {"method": "r²SCAN", "program": "dft", "energy_above_hull_meV_per_atom": 8, "magnetic_order": "none"}, "notes_on_the_results": {"notes": ["The mean ε₁ first rises through zero at 0.70 eV, but with an ε₂ of 36 that is too damped to count as a plasmon. The lowest zero that is sharp, or has little loss, is the plasmon at 10.64 eV.", "Up to 8 eV, the mean ε₂ of the transitions between bands has a local peak of 5.5 at 5.3 eV. It is already over 1 at 0.3 eV, the lowest energy that is looked at, so no onset is given. A clear window, in which it stays under 1 just above the plasmon, is looked for only where the plasmon lies under 5 eV.", "Between 0.5 and 5 eV, a small sphere of it in water absorbs with its most prominent peak at 4.24 eV, where its cross-section for each volume is 138 μm² per μm³ and ε is −2.8 + 3.1i for the polarisation that absorbs most. The sphere's plasmon needs ε₁ near −3.5 and a small ε₂.", "From 4.99 eV to 5.27 eV, ε₁ is negative for one polarisation and positive for another, and that is the widest of several such stretches. But to count as hyperbolic it has to be larger in size than ε₂ in both, and no such range is 0.05 eV wide. Within that stretch it comes nearest at 5.16 eV, where ε is −0.82 + 5.3i across c and 0.47 + 4.5i along c."]}, "run_times": {"this_property": ["r²SCAN single point with independent-particle optics (6 atoms, 324 k-points, 162-point k-mesh for the optics, 112 bands, k·p interpolation between the k-points): 61 s on 4 vCPUs (AMD EPYC)."]}}